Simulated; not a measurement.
{"formula": "W2O5", "space_group": "Cmmm", "property": "band gap", "method": {"name": "HSE06, without phonons or spin–orbit coupling", "program": "dft", "known_error": "In our tests HSE06 left no gap in two magnets that are measured to have one of about 1 eV or more."}, "notes": ["The calculation keeps the crystal's symmetry, so it could miss a gap that needs orbitals or charges to order, or atoms to pair.", "Spin–orbit coupling, which is left out, can open a gap in a partly filled 4d or 5d shell.", "An atomic sphere holds only a third to three quarters of a 4d or 5d ion's spin.", "The remaining notes are on the crystal's structure and ground state.", "The magnetic orders were compared without spin–orbit coupling, which is strong on W, and can change which is lowest.", "r²SCAN+U can choose the wrong magnetic order, or give one to a crystal that really has none.", "A U can give moments to a compound with one d electron that really has none, as it does the metal SrVO₃, and VO₂, whose ions really pair."], "caution": "Some of these results are doubtful; see the notes after them.", "structure": {"cell": {"a": 3.909, "b": 12.609, "c": 3.798}, "sites": [["W", "4i", 0, 0.1484, 0], ["O", "2a", 0, 0, 0], ["O", "4i", 0, 0.3167, 0], ["O", "4j", 0, 0.1511, 0.5]], "relaxed_in": "r²SCAN+U (U = 3 eV on W)", "starting_structure": "a calculated one from the Materials Project"}, "values": {"band_gap_eV": 0.0, "sizes_of_the_largest_moments_within_atomic_spheres_μB": {"W": 0.31, "O": 0.1}}, "ground_state": {"method": "r²SCAN+U", "program": "dft", "energy_above_hull_meV_per_atom": 59, "band_gap_eV": 0.0, "band_gap_with_spin_orbit_eV": 0.0, "magnetic_order": "ferromagnetic", "kind_of_order_is_decided_in_this_method": false}, "notes_on_the_results": {"notes": ["Those differ slightly, which adds to the error of any difference between the runs, and can by itself fail a check.", "Neither spin has a gap at the Fermi level in HSE06.", "HSE06's run for the gap ends with other moments than the ground state's: the net moment per formula unit goes from 2.00 to 1.35 μB.", "The remaining notes are on the crystal's structure and ground state.", "The crystal's relaxation began in space group Pmmn with 14 atoms in the primitive cell, and ended within 0.03 Å of the higher symmetry of space group Cmmm.", "One compound that might be among its lowest competing phases, W₈O₂₁ (from the Materials Project, space group Pbam, with 116 atoms in its primitive cell), went uncalculated, so the energy above the hull may be too low.", "The magnetic order is undecided, since the lowest states are too close to rank with confidence.", "A U works against bonds between atoms of Mo or W, and favours moments in their place. In this crystal, atoms of Mo or W have moments, and their polyhedra share edges or faces. Not all such neighbours really bond. But if these do, their moments, their couplings and the gap may be false, and a form with shorter bonds may be more stable. An oxide may also seem much more stable than it is: of 36 with such moments, the U lowered the energy above the hull in 28, and by over 100 meV per atom in 11.", "The crystal comes out as a metal with its U, which suits insulators: a U favours moments, and an order of charges or orbitals that would open a gap can be missed."]}, "run_times": {"this_property": ["HSE06 single point with band energies, 2 runs (7 atoms, 192 k-points, bands at 7 k-points, spin-polarised): 16 to 33 s each on 16 vCPUs (AMD EPYC).", "PBEsol+U single point, 5 runs (7 atoms, 32 k-points, spin-polarised): 6 to 21 s each on 4 vCPUs (Intel Xeon), summing to 51 s.", "PBEsol+U search for the lowest filling of the orbitals (7 atoms, 32 k-points, spin-polarised, light settings): 83 s on 4 vCPUs (Intel Xeon).", "PBEsol+U single point (7 atoms, 32 k-points, spin-polarised): 6 s on 4 vCPUs (Intel Xeon).", "Together these used 22 vCPU-minutes."]}}